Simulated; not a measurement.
{"formula": "Na3PSe4", "space_group": "I-43m", "property": "refractive index and optical absorption", "method": {"name": "r²SCAN by independent particles, moved to HSE06's gap, without excitons, local fields, phonons or spin–orbit coupling", "program": "dft", "known_error": "In our tests on 54 crystals with direct gaps over 1.2 eV, it missed the refractive index measured below the gap by 3% on average, while Abbe numbers were about a quarter too high, and absorption near the edge was often only half the measured."}, "notes": ["The onsets share the error of HSE06's gap. In our tests on 150 semiconductors to which it gave 1 to 4 eV, HSE06 missed the measured gap by 0.3 eV on average, and was up to about 1 eV too narrow in ionic ones.", "The remaining notes are on the crystal's structure and ground state.", "The gap in r²SCAN is typically 20 to 30% too narrow, by our tests."], "caution": "Some of these results are doubtful; see the notes after them.", "values": {"refractive_index_at_long_wavelengths": 2.23, "electronic_permittivity": 4.98, "refractive_index_at_589_nm": 2.35, "abbe_number": null, "onset_of_direct_absorption_at_1_per_μm_eV": 3.27, "onset_above_band_gap_eV": 1.18, "onset_of_direct_absorption_at_10_per_μm_eV": 3.95, "direct_absorption_at_589_nm_per_μm": 0, "efficiency_of_an_ideal_solar_cell_0.5_μm_thick_by_direct_absorption_percent": 3.1}, "structure": {"cell": {"a": 7.306}, "sites": [["Na", "6b", 0, 0.5, 0.5], ["P", "2a", 0, 0, 0], ["Se", "8c", 0.1758, 0.1758, 0.1758]], "relaxed_in": "r²SCAN", "starting_structure": "a calculated one from the Materials Project"}, "ground_state": {"method": "r²SCAN", "program": "dft", "energy_above_hull_meV_per_atom": 0, "magnetic_order": "none"}, "notes_on_the_results": {"notes": ["Every transition is moved up by 0.55 eV, which makes the least direct gap 2.09 eV, as in HSE06. That is also its band gap.", "The transition across r²SCAN's least direct gap, at H, is forbidden or nearly so: its Kane energy 2|p|²/m is under 0.01 eV. The first transition at that point whose mean Kane energy is 1 eV or more lies 2.39 eV higher.", "Direct absorption that is under 1 per μm, but can still matter in a thick piece, begins at the least direct gap of 2.09 eV.", "Up to 9 eV, the mean ε₂, smoothed, has peaks of 9.2 at 4.6 eV, 7.0 at 5.6 eV, 7.1 at 7.3 eV and 7.2 at 8.8 eV.", "The index rises by 0.1049 from 656 to 486 nm, for an Abbe number of 12.9, which doesn't count, since the crystal absorbs at or near those wavelengths.", "Sunlight (AM1.5G) offers 12.7 mA/cm² above the band gap of 2.09 eV, of which a film 500 nm thick on a mirror, with no reflection at its front, absorbs 1.9. With only the radiative loss of a perfect absorber with that gap, a film's efficiency would be 3.1%.", "Spin–orbit coupling, which is left out, narrows the band gap by 0.06 eV, and may move the onsets by as much."]}, "run_times": {"this_property": ["HSE06 single point (8 atoms, 4×4×4 k-mesh): 15 s on 16 vCPUs (AMD EPYC).", "r²SCAN single point with independent-particle optics, 2 runs (8 atoms, 5×5×5 k-mesh): 8 s (1 k-point for the optics, 15 empty bands) and 46 s (37 empty bands) on 4 vCPUs (AMD EPYC).", "Together these used 7.6 vCPU-minutes."]}}